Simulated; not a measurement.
{"formula": "BaGaF5", "space_group": "P2_1", "property": "refractive index and optical absorption", "method": {"name": "r²SCAN by independent particles, moved to HSE06's gap, without excitons, local fields, phonons or spin–orbit coupling", "program": "dft", "known_error": "In our tests on 54 crystals with direct gaps over 1.2 eV, it missed the refractive index measured below the gap by 3% on average, while Abbe numbers were about a quarter too high, and absorption near the edge was often only half the measured."}, "notes": ["The onsets rest on HSE06's gap, which is too narrow in such halides, and leave out excitons, which lower a real edge and so take back part of that error. In our tests on five, that gap lay from 1.5 eV under the measured edge of absorption to 0.3 above it.", "The remaining notes are on the crystal's structure and ground state.", "The gap of a halide in r²SCAN is typically 25 to 35% too narrow, by our tests."], "values": {"refractive_index_at_long_wavelengths": 1.5, "electronic_permittivity": 2.26, "refractive_index_at_589_nm": 1.51, "birefringence_at_long_wavelengths": 0.004, "birefringence_at_589_nm": 0.005, "abbe_number": 100, "onset_of_direct_absorption_at_1_per_μm_eV": 8.57, "onset_above_band_gap_eV": 0.17, "onset_of_direct_absorption_at_10_per_μm_eV": 9.35, "direct_absorption_at_589_nm_per_μm": 0, "efficiency_of_an_ideal_solar_cell_0.5_μm_thick_by_direct_absorption_percent": 0.0}, "structure": {"cell": {"a": 5.402, "b": 9.664, "c": 7.544, "beta": 91.33}, "sites": [["Ba", "2a", 0.0168, 0, 0.3872], ["Ba", "2a", 0.4773, 0.6568, 0.1383], ["Ga", "2a", 0.0226, 0.368, 0.0768], ["Ga", "2a", 0.4683, 0.7631, 0.6277], ["F", "2a", 0.0186, 0.2355, 0.8958], ["F", "2a", 0.0789, 0.4842, 0.2676], ["F", "2a", 0.1799, 0.7415, 0.7888], ["F", "2a", 0.2325, 0.4721, 0.9357], ["F", "2a", 0.2434, 0.7506, 0.4345], ["F", "2a", 0.2568, 0.9488, 0.028], ["F", "2a", 0.2701, 0.267, 0.5303], ["F", "2a", 0.3134, 0.2611, 0.1662], ["F", "2a", 0.4101, 0.9494, 0.6499], ["F", "2a", 0.4823, 0.572, 0.6454]], "relaxed_in": "r²SCAN", "starting_structure": "a guess, made by putting other elements into another crystal's structure, and relaxing or resizing it with learned potentials"}, "ground_state": {"method": "r²SCAN", "program": "dft", "energy_above_hull_meV_per_atom": 13, "magnetic_order": "none"}, "notes_on_the_results": {"notes": ["Every transition is moved up by 1.44 eV, which makes the least direct gap 8.39 eV, as in HSE06. That is also its band gap.", "The transition across r²SCAN's least direct gap, at Γ, is weak: its Kane energy 2|p|²/m is 0.06 eV, as a mean over polarisations. The first transition at that point whose mean Kane energy is 1 eV or more lies 0.07 eV higher.", "Some polarisation reaches 1 per μm at 8.48 eV, and at 8.66 eV all of them do, a spread of 0.17 eV. The first polarisation lies at 43° from a and the last at 44° from a, 87° apart.", "Up to 15 eV, the mean ε₂, smoothed by 0.1 eV, has a peak of 2.4 at 12.4 eV.", "The remaining notes are on the crystal's structure and ground state.", "The crystal lies 13 meV per atom above another structure of this formula, a measured one (COD 1529817) in space group P2_12_12_1."]}, "run_times": {"this_property": ["HSE06 single point with band energies (28 atoms, 12 k-points, bands at 4 k-points): 30 s on 16 vCPUs (AMD EPYC).", "r²SCAN single point with independent-particle optics (28 atoms, 54 k-points, 232 bands, k·p interpolation between the k-points): 54 s on 16 vCPUs (AMD EPYC).", "r²SCAN single point with independent-particle optics (28 atoms, 54 k-points, 1 k-point for the optics, 83 empty bands): 18 s on 16 vCPUs (AMD EPYC).", "Together these used 27 vCPU-minutes."]}}